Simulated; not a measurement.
{"material": "amorphous P₀.₇La₀.₃O₂.₂ on 4H-SiC", "family": "amorphous insulators on GaN and silicon carbide", "design": {"channel": "4H-SiC", "host": "P", "guest": "La", "share": 0.3, "nitrogen": 0}, "what": "one periodic stack of amorphous P₀.₇La₀.₃O₂.₂ and 4H-SiC(0001), with two interfaces", "formula": "La9C120H24O78P21Si120", "method": "Quenched from the melt with the learned potential PET-MAD, and partly relaxed in r²SCAN with the channel's inner planes held. The barriers use this stack's line-up, HSE06 edges for the channel, and dielectric-dependent PBE0 edges for the vibrating glass. The channel is two mirrored halves, whose backs are capped with hydrogen and face each other across a gap.", "check_against_measurements": {"summary": "Barriers for holes were compared with 18 photoemission values from three groups, mostly of simple oxides on GaN. A change of insulator within one group's values was 0.63 eV off, against 1.03 eV for predicting no change, but among the metal oxides alone it was hardly better than predicting no change. Barriers for electrons failed the same check (1.6 eV off, no better than no change), and oxynitrides, the interface's own dipole and the other properties are unchecked.", "properties": {"barrier for holes": {"bar": "missed, with an error in a change of 0.63 eV, where 0.5 was allowed and predicting no change gives 1.03", "least_change_taken_as_resolved": "0.65 eV"}}, "failed": {"barrier for electrons": "an error in a change of 1.63 eV, against a bar of 0.50 and 1.60 for predicting no change"}}, "known_limit": "Against 12 measured cases on GaN and SiC, ten of this method's conduction edges were within about 0.8 eV, as often high as low. MgO's was about 3 eV too low, and that of an oxide of Al and Ti 1.5 eV too high. So a change in the barrier for electrons between insulators was no better than predicting none.", "caveats": ["By our own rule, a cell is partly crystallised if its cations' strongest Bragg peak is over half a perfect crystal's. Glassy ones have 0.15 to 0.4 of it, and some lie between.", "The hybrid's gaps of these glasses can miss those of real films by about 2 eV either way. Silica's is 9.9 eV against a measured 8.9 (Afanas'ev and Stesmans, 2000), and MgO's barriers on GaN are 2.3 eV for holes and 0.1 for electrons, against a measured 1.2 and 2.8 (Supardan and colleagues, 2019)."], "quench_ps": 13.8, "partly_crystallised": false, "strongest_bragg_peak_of_the_cations": 0.253, "barriers_ev": {"electrons": 1.688, "holes": 3.924}, "r2scan_gap_at_one_k_point_ev": 2.198, "largest_force_left_ev_angstrom": 0.19, "structure_from_learned_potential": {"lattice_angstrom": [[9.228, 5.328, 0.0], [-9.228, 5.328, 0.0], [0.0, 0.0, 47.123]], "sites_fractional": [["Si", 0.9963, 0.5017, 0.5788], ["Si", 0.1637, 0.8361, 0.5834], ["Si", 0.9982, 0.0009, 0.5819], ["Si", 0.1613, 0.3351, 0.5798], ["Si", 0.3274, 0.6648, 0.5802], ["Si", 0.3338, 0.1722, 0.5819], ["Si", 0.4967, 0.4953, 0.5822], ["Si", 0.6654, 0.8369, 0.5818], ["Si", 0.501, 0.0023, 0.5808], ["Si", 0.6699, 0.3333, 0.5813], ["Si", 0.8343, 0.6661, 0.5843], ["Si", 0.8264, 0.162, 0.5802], ["C", 0.1646, 0.6689, 0.5677], ["C", 0.3331, 0.0035, 0.5697], ["C", 0.1666, 0.1703, 0.5685], ["C", 0.332, 0.4998, 0.5681], ["C", 0.4957, 0.8314, 0.5685], ["C", 0.5007, 0.3339, 0.5683], ["C", 0.6639, 0.6665, 0.5708], ["C", 0.8312, 0.9989, 0.5675], ["C", 0.6645, 0.1655, 0.5667], ["C", 0.8323, 0.5019, 0.5675], ["C", 0.9979, 0.8337, 0.5687], ["C", 0.9939, 0.3313, 0.5676], ["Si", 0.1662, 0.6678, 0.5278], ["Si", 0.3332, 0.001, 0.5287], ["Si", 0.1668, 0.1672, 0.5282], ["Si", 0.3337, 0.4999, 0.5279], ["Si", 0.4992, 0.8328, 0.5281], ["Si", 0.5, 0.3333, 0.5282], ["Si", 0.6666, 0.6668, 0.5292], ["Si", 0.8329, 0.9993, 0.5279], ["Si", 0.6662, 0.1665, 0.5275], ["Si", 0.8333, 0.5009, 0.528], ["Si", 0.9993, 0.8328, 0.5288], ["Si", 0.9983, 0.3324, 0.5276], ["C", 0.1667, 0.5, 0.5149], ["C", 0.3333, 0.8333, 0.5149], ["C", 0.1667, 1.0, 0.5149], ["C", 0.3333, 0.3333, 0.5149], ["C", 0.5, 0.6667, 0.5149], ["C", 0.5, 0.1667, 0.5149], ["C", 0.6667, 0.5, 0.5149], ["C", 0.8333, 0.8333, 0.5149], ["C", 0.6667, 1.0, 0.5149], ["C", 0.8333, 0.3333, 0.5149], ["C", 0.0, 0.6667, 0.5149], ["C", 0.0, 0.1667, 0.5149], ["Si", 0.1667, 0.5, 0.4747], ["Si", 0.3333, 0.8333, 0.4747], ["Si", 0.1667, 1.0, 0.4747], ["Si", 0.3333, 0.3333, 0.4747], ["Si", 0.5, 0.6667, 0.4747], ["Si", 0.5, 0.1667, 0.4747], ["Si", 0.6667, 0.5, 0.4747], ["Si", 0.8333, 0.8333, 0.4747], ["Si", 0.6667, 1.0, 0.4747], ["Si", 0.8333, 0.3333, 0.4747], ["Si", 0.0, 0.6667, 0.4747], ["Si", 0.0, 0.1667, 0.4747], ["C", 0.1667, 0.6667, 0.4613], ["C", 0.3333, 0.0, 0.4613], ["C", 0.1667, 0.1667, 0.4613], ["C", 0.3333, 0.5, 0.4613], ["C", 0.5, 0.8333, 0.4613], ["C", 0.5, 0.3333, 0.4613], ["C", 0.6667, 0.6667, 0.4613], ["C", 0.8333, 0.0, 0.4613], ["C", 0.6667, 0.1667, 0.4613], ["C", 0.8333, 0.5, 0.4613], ["C", 0.0, 0.8333, 0.4613], ["C", 0.0, 0.3333, 0.4613], ["Si", 0.1667, 0.6667, 0.4212], ["Si", 0.3333, 0.0, 0.4212], ["Si", 0.1667, 0.1667, 0.4212], ["Si", 0.3333, 0.5, 0.4212], ["Si", 0.5, 0.8333, 0.4212], ["Si", 0.5, 0.3333, 0.4212], ["Si", 0.6667, 0.6667, 0.4212], ["Si", 0.8333, 0.0, 0.4212], ["Si", 0.6667, 0.1667, 0.4212], ["Si", 0.8333, 0.5, 0.4212], ["Si", 0.0, 0.8333, 0.4212], ["Si", 0.0, 0.3333, 0.4212], ["C", 1.0, 0.5, 0.408], ["C", 0.1667, 0.8333, 0.408], ["C", 0.0, 0.0, 0.408], ["C", 0.1667, 0.3333, 0.408], ["C", 0.3333, 0.6667, 0.408], ["C", 0.3333, 0.1667, 0.408], ["C", 0.5, 0.5, 0.408], ["C", 0.6667, 0.8333, 0.408], ["C", 0.5, 1.0, 0.408], ["C", 0.6667, 0.3333, 0.408], ["C", 0.8333, 0.6667, 0.408], ["C", 0.8333, 0.1667, 0.408], ["Si", 1.0, 0.5, 0.3678], ["Si", 0.1667, 0.8333, 0.3678], ["Si", 0.0, 0.0, 0.3678], ["Si", 0.1667, 0.3333, 0.3678], ["Si", 0.3333, 0.6667, 0.3678], ["Si", 0.3333, 0.1667, 0.3678], ["Si", 0.5, 0.5, 0.3678], ["Si", 0.6667, 0.8333, 0.3678], ["Si", 0.5, 1.0, 0.3678], ["Si", 0.6667, 0.3333, 0.3678], ["Si", 0.8333, 0.6667, 0.3678], ["Si", 0.8333, 0.1667, 0.3678], ["C", 0.1667, 0.6667, 0.3544], ["C", 0.3333, 0.0, 0.3544], ["C", 0.1667, 0.1667, 0.3544], ["C", 0.3333, 0.5, 0.3544], ["C", 0.5, 0.8333, 0.3544], ["C", 0.5, 0.3333, 0.3544], ["C", 0.6667, 0.6667, 0.3544], ["C", 0.8333, 0.0, 0.3544], ["C", 0.6667, 0.1667, 0.3544], ["C", 0.8333, 0.5, 0.3544], ["C", 0.0, 0.8333, 0.3544], ["C", 0.0, 0.3333, 0.3544], ["H", 0.1667, 0.6667, 0.3317], ["H", 0.3333, 0.0, 0.3317], ["H", 0.1667, 0.1667, 0.3317], ["H", 0.3333, 0.5, 0.3317], ["H", 0.5, 0.8333, 0.3317], ["H", 0.5, 0.3333, 0.3317], ["H", 0.6667, 0.6667, 0.3317], ["H", 0.8333, 0.0, 0.3317], ["H", 0.6667, 0.1667, 0.3317], ["H", 0.8333, 0.5, 0.3317], ["H", 0.0, 0.8333, 0.3317], ["H", 0.0, 0.3333, 0.3317], ["Si", 0.0003, 0.5005, 0.9988], ["Si", 0.1659, 0.8339, 0.0007], ["Si", 0.0002, 0.0017, 0.0009], ["Si", 0.1637, 0.3345, 0.9982], ["Si", 0.3358, 0.6691, 0.9979], ["Si", 0.3287, 0.1648, 0.0016], ["Si", 0.4987, 0.5012, 0.0022], ["Si", 0.6657, 0.8321, 0.998], ["Si", 0.5016, 0.0027, 0.999], ["Si", 0.6669, 0.336, 0.0013], ["Si", 0.8279, 0.6628, 0.0014], ["Si", 0.8339, 0.1688, 0.9992], ["C", 0.1678, 0.6688, 0.0123], ["C", 0.3332, 1.0, 0.0134], ["C", 0.1651, 0.1676, 0.0138], ["C", 0.3322, 0.5008, 0.0127], ["C", 0.5014, 0.8366, 0.0124], ["C", 0.4969, 0.3315, 0.0136], ["C", 0.6654, 0.667, 0.0143], ["C", 0.833, 0.9996, 0.0124], ["C", 0.6657, 0.1687, 0.0128], ["C", 0.8332, 0.5004, 0.014], ["C", 0.997, 0.8315, 0.0129], ["C", 0.9997, 0.3349, 0.0135], ["Si", 0.1672, 0.6669, 0.0528], ["Si", 0.3337, 0.9996, 0.0536], ["Si", 0.166, 0.1673, 0.0536], ["Si", 0.3327, 0.5003, 0.053], ["Si", 0.5003, 0.834, 0.0527], ["Si", 0.4992, 0.3327, 0.0539], ["Si", 0.6664, 0.6672, 0.0539], ["Si", 0.8333, 0.0, 0.0529], ["Si", 0.6666, 0.1669, 0.0532], ["Si", 0.8336, 0.4998, 0.0537], ["Si", 0.9991, 0.8327, 0.0536], ["Si", 0.0001, 0.3337, 0.053], ["C", 0.1667, 0.5, 0.0667], ["C", 0.3333, 0.8333, 0.0667], ["C", 0.1667, 1.0, 0.0667], ["C", 0.3333, 0.3333, 0.0667], ["C", 0.5, 0.6667, 0.0667], ["C", 0.5, 0.1667, 0.0667], ["C", 0.6667, 0.5, 0.0667], ["C", 0.8333, 0.8333, 0.0667], ["C", 0.6667, 1.0, 0.0667], ["C", 0.8333, 0.3333, 0.0667], ["C", 0.0, 0.6667, 0.0667], ["C", 0.0, 0.1667, 0.0667], ["Si", 0.1667, 0.5, 0.1069], ["Si", 0.3333, 0.8333, 0.1069], ["Si", 0.1667, 1.0, 0.1069], ["Si", 0.3333, 0.3333, 0.1069], ["Si", 0.5, 0.6667, 0.1069], ["Si", 0.5, 0.1667, 0.1069], ["Si", 0.6667, 0.5, 0.1069], ["Si", 0.8333, 0.8333, 0.1069], ["Si", 0.6667, 1.0, 0.1069], ["Si", 0.8333, 0.3333, 0.1069], ["Si", 0.0, 0.6667, 0.1069], ["Si", 0.0, 0.1667, 0.1069], ["C", 0.1667, 0.6667, 0.1202], ["C", 0.3333, 0.0, 0.1202], ["C", 0.1667, 0.1667, 0.1202], ["C", 0.3333, 0.5, 0.1202], ["C", 0.5, 0.8333, 0.1202], ["C", 0.5, 0.3333, 0.1202], ["C", 0.6667, 0.6667, 0.1202], ["C", 0.8333, 0.0, 0.1202], ["C", 0.6667, 0.1667, 0.1202], ["C", 0.8333, 0.5, 0.1202], ["C", 0.0, 0.8333, 0.1202], ["C", 0.0, 0.3333, 0.1202], ["Si", 0.1667, 0.6667, 0.1603], ["Si", 0.3333, 0.0, 0.1603], ["Si", 0.1667, 0.1667, 0.1603], ["Si", 0.3333, 0.5, 0.1603], ["Si", 0.5, 0.8333, 0.1603], ["Si", 0.5, 0.3333, 0.1603], ["Si", 0.6667, 0.6667, 0.1603], ["Si", 0.8333, 0.0, 0.1603], ["Si", 0.6667, 0.1667, 0.1603], ["Si", 0.8333, 0.5, 0.1603], ["Si", 0.0, 0.8333, 0.1603], ["Si", 0.0, 0.3333, 0.1603], ["C", 1.0, 0.5, 0.1735], ["C", 0.1667, 0.8333, 0.1735], ["C", 0.0, 0.0, 0.1735], ["C", 0.1667, 0.3333, 0.1735], ["C", 0.3333, 0.6667, 0.1735], ["C", 0.3333, 0.1667, 0.1735], ["C", 0.5, 0.5, 0.1735], ["C", 0.6667, 0.8333, 0.1735], ["C", 0.5, 1.0, 0.1735], ["C", 0.6667, 0.3333, 0.1735], ["C", 0.8333, 0.6667, 0.1735], ["C", 0.8333, 0.1667, 0.1735], ["Si", 1.0, 0.5, 0.2137], ["Si", 0.1667, 0.8333, 0.2137], ["Si", 0.0, 0.0, 0.2137], ["Si", 0.1667, 0.3333, 0.2137], ["Si", 0.3333, 0.6667, 0.2137], ["Si", 0.3333, 0.1667, 0.2137], ["Si", 0.5, 0.5, 0.2137], ["Si", 0.6667, 0.8333, 0.2137], ["Si", 0.5, 1.0, 0.2137], ["Si", 0.6667, 0.3333, 0.2137], ["Si", 0.8333, 0.6667, 0.2137], ["Si", 0.8333, 0.1667, 0.2137], ["C", 0.1667, 0.6667, 0.2271], ["C", 0.3333, 0.0, 0.2271], ["C", 0.1667, 0.1667, 0.2271], ["C", 0.3333, 0.5, 0.2271], ["C", 0.5, 0.8333, 0.2271], ["C", 0.5, 0.3333, 0.2271], ["C", 0.6667, 0.6667, 0.2271], ["C", 0.8333, 0.0, 0.2271], ["C", 0.6667, 0.1667, 0.2271], ["C", 0.8333, 0.5, 0.2271], ["C", 0.0, 0.8333, 0.2271], ["C", 0.0, 0.3333, 0.2271], ["H", 0.1667, 0.6667, 0.2498], ["H", 0.3333, 0.0, 0.2498], ["H", 0.1667, 0.1667, 0.2498], ["H", 0.3333, 0.5, 0.2498], ["H", 0.5, 0.8333, 0.2498], ["H", 0.5, 0.3333, 0.2498], ["H", 0.6667, 0.6667, 0.2498], ["H", 0.8333, 0.0, 0.2498], ["H", 0.6667, 0.1667, 0.2498], ["H", 0.8333, 0.5, 0.2498], ["H", 0.0, 0.8333, 0.2498], ["H", 0.0, 0.3333, 0.2498], ["P", 0.8415, 0.4069, 0.8246], ["O", 0.8364, 0.6518, 0.6178], ["O", 0.9055, 0.4331, 0.855], ["O", 0.1696, 0.8442, 0.6172], ["O", 0.4764, 0.7496, 0.868], ["P", 0.2585, 0.0974, 0.7268], ["O", 0.304, 0.1407, 0.9658], ["O", 0.9965, 0.5049, 0.9651], ["O", 0.9194, 0.6666, 0.8721], ["P", 0.1526, 0.5023, 0.6271], ["O", 0.1172, 0.3028, 0.8926], ["O", 0.4285, 0.7168, 0.7695], ["O", 0.3619, 0.6707, 0.8182], ["O", 0.3734, 0.8815, 0.9204], ["P", 0.0074, 0.1296, 0.7238], ["O", 0.6837, 0.4224, 0.8734], ["O", 0.2473, 0.0461, 0.6974], ["O", 0.7179, 0.0987, 0.7888], ["O", 0.8436, 0.0091, 0.7308], ["O", 0.432, 0.9158, 0.7978], ["O", 0.1895, 0.9693, 0.8654], ["O", 0.6637, 0.0161, 0.6607], ["O", 0.5184, 0.3235, 0.6571], ["P", 0.4096, 0.3307, 0.6387], ["O", 0.676, 0.3072, 0.7565], ["O", 0.8259, 0.1675, 0.9657], ["O", 0.1157, 0.1272, 0.8376], ["O", 0.8221, 0.7724, 0.716], ["P", 0.4401, 0.6811, 0.7387], ["La", 0.993, 0.7568, 0.7861], ["P", 0.4606, 0.4021, 0.7457], ["P", 0.5137, 0.0179, 0.9305], ["O", 0.4993, 0.0197, 0.9642], ["P", 0.968, 0.0442, 0.8227], ["O", 0.6855, 0.2942, 0.8233], ["P", 0.8539, 0.1663, 0.8045], ["O", 0.5223, 0.499, 0.9668], ["O", 0.8573, 0.0929, 0.8349], ["La", 0.7751, 0.4689, 0.6543], ["O", 0.189, 0.6983, 0.7838], ["La", 0.1422, 0.7685, 0.8996], ["O", 0.5285, 0.0034, 0.6155], ["La", 0.0951, 0.9499, 0.6512], ["O", 0.1644, 0.8642, 0.9651], ["O", 0.0062, 0.0173, 0.6154], ["La", 0.4586, 0.2917, 0.8927], ["O", 0.0165, 0.5027, 0.6147], ["La", 0.9801, 0.3289, 0.9346], ["O", 0.6022, 0.7856, 0.7298], ["P", 0.845, 0.5069, 0.8791], ["P", 0.2404, 0.4551, 0.8904], ["O", 0.9105, 0.8881, 0.8188], ["O", 0.8524, 0.8904, 0.668], ["O", 0.3879, 0.4719, 0.8984], ["O", 0.3241, 0.0555, 0.7499], ["La", 0.4961, 0.1599, 0.7919], ["P", 0.7687, 0.8406, 0.7377], ["O", 0.6617, 0.3633, 0.9659], ["P", 0.7521, 0.4378, 0.7372], ["O", 0.3447, 0.6716, 0.9642], ["O", 0.7913, 0.8096, 0.767], ["La", 0.4982, 0.7255, 0.9276], ["P", 0.66, 0.4999, 0.9541], ["O", 0.3373, 0.676, 0.7172], ["O", 0.6838, 0.3307, 0.6145], ["O", 0.4384, 0.3541, 0.7753], ["O", 0.6695, 0.6146, 0.6751], ["O", 0.1714, 0.0026, 0.9218], ["O", 0.7825, 0.4129, 0.7075], ["O", 0.5212, 0.1548, 0.9189], ["O", 0.6109, 0.476, 0.7326], ["O", 0.2336, 0.7327, 0.8553], ["O", 0.0441, 0.1493, 0.6927], ["O", 0.9388, 0.717, 0.6762], ["O", 0.9288, 0.3336, 0.8094], ["O", 0.0288, 0.0013, 0.9653], ["O", 0.2547, 0.5052, 0.8573], ["O", 0.3793, 0.1937, 0.8405], ["O", 0.8675, 0.5759, 0.7511], ["O", 0.474, 0.4654, 0.6176], ["O", 0.048, 0.2731, 0.7367], ["P", 0.167, 0.0048, 0.9532], ["O", 0.7992, 0.6354, 0.9657], ["O", 0.334, 0.193, 0.6178], ["P", 0.6656, 0.0071, 0.6301], ["O", 0.2917, 0.3315, 0.6568], ["O", 0.9074, 0.4841, 0.9061], ["O", 0.157, 0.3283, 0.9645], ["O", 0.6615, 0.8138, 0.9645], ["La", 0.2128, 0.4096, 0.6945], ["P", 0.2297, 0.058, 0.8391], ["O", 0.8026, 0.1394, 0.6152], ["O", 0.1511, 0.3652, 0.6149], ["O", 0.8844, 0.5472, 0.8103], ["P", 0.338, 0.6774, 0.8523], ["O", 0.1376, 0.5009, 0.6586], ["O", 0.219, 0.5668, 0.9071], ["O", 0.3463, 0.279, 0.7247], ["O", 0.6424, 0.4987, 0.9229], ["O", 0.9768, 0.1324, 0.7933], ["O", 0.4087, 0.5173, 0.7385], ["P", 0.8128, 0.7471, 0.6806], ["O", 0.208, 0.9848, 0.8102], ["P", 0.341, 0.7577, 0.7937], ["O", 0.6365, 0.9951, 0.9219], ["O", 0.2944, 0.6354, 0.6159], ["O", 0.6627, 0.8677, 0.6165], ["O", 0.0989, 0.0617, 0.7383]]}, "structure_after_r2scan": {"lattice_angstrom": [[9.228, 5.328, 0.0], [-9.228, 5.328, 0.0], [0.0, 0.0, 47.123]], "sites_fractional": [["Si", 0.9986, 0.5014, 0.5793], ["Si", 0.1658, 0.8366, 0.5836], ["Si", 0.0004, 0.0005, 0.5824], ["Si", 0.1635, 0.3346, 0.5799], ["Si", 0.3295, 0.665, 0.5802], ["Si", 0.3366, 0.1727, 0.5818], ["Si", 0.4992, 0.4963, 0.5818], ["Si", 0.6672, 0.8367, 0.5818], ["Si", 0.5027, 0.002, 0.581], ["Si", 0.6721, 0.3329, 0.5812], ["Si", 0.8354, 0.6654, 0.5842], ["Si", 0.8282, 0.1619, 0.5803], ["C", 0.1662, 0.669, 0.568], ["C", 0.3351, 0.0037, 0.5698], ["C", 0.1684, 0.1699, 0.5688], ["C", 0.3338, 0.4999, 0.5682], ["C", 0.4972, 0.8314, 0.5686], ["C", 0.5029, 0.3344, 0.5683], ["C", 0.6657, 0.6669, 0.5707], ["C", 0.8335, 0.999, 0.5677], ["C", 0.666, 0.1652, 0.5668], ["C", 0.8346, 0.5016, 0.5676], ["C", 0.9993, 0.8335, 0.5689], ["C", 0.9959, 0.3313, 0.5679], ["Si", 0.1662, 0.6678, 0.528], ["Si", 0.3337, 0.001, 0.5288], ["Si", 0.1671, 0.1671, 0.5283], ["Si", 0.3339, 0.4999, 0.5279], ["Si", 0.4993, 0.8327, 0.5281], ["Si", 0.5005, 0.3332, 0.5282], ["Si", 0.6669, 0.6669, 0.5291], ["Si", 0.8333, 0.9992, 0.5281], ["Si", 0.6664, 0.1664, 0.5276], ["Si", 0.8339, 0.5008, 0.528], ["Si", 0.9995, 0.8328, 0.529], ["Si", 0.9984, 0.3322, 0.5277], ["C", 0.1667, 0.5, 0.5149], ["C", 0.3333, 0.8333, 0.5149], ["C", 0.1667, 1.0, 0.5149], ["C", 0.3333, 0.3333, 0.5149], ["C", 0.5, 0.6667, 0.5149], ["C", 0.5, 0.1667, 0.5149], ["C", 0.6667, 0.5, 0.5149], ["C", 0.8333, 0.8333, 0.5149], ["C", 0.6667, 1.0, 0.5149], ["C", 0.8333, 0.3333, 0.5149], ["C", 0.0, 0.6667, 0.5149], ["C", 0.0, 0.1667, 0.5149], ["Si", 0.1667, 0.5, 0.4747], ["Si", 0.3333, 0.8333, 0.4747], ["Si", 0.1667, 1.0, 0.4747], ["Si", 0.3333, 0.3333, 0.4747], ["Si", 0.5, 0.6667, 0.4747], ["Si", 0.5, 0.1667, 0.4747], ["Si", 0.6667, 0.5, 0.4747], ["Si", 0.8333, 0.8333, 0.4747], ["Si", 0.6667, 1.0, 0.4747], ["Si", 0.8333, 0.3333, 0.4747], ["Si", 0.0, 0.6667, 0.4747], ["Si", 0.0, 0.1667, 0.4747], ["C", 0.1667, 0.6667, 0.4613], ["C", 0.3333, 0.0, 0.4613], ["C", 0.1667, 0.1667, 0.4613], ["C", 0.3333, 0.5, 0.4613], ["C", 0.5, 0.8333, 0.4613], ["C", 0.5, 0.3333, 0.4613], ["C", 0.6667, 0.6667, 0.4613], ["C", 0.8333, 0.0, 0.4613], ["C", 0.6667, 0.1667, 0.4613], ["C", 0.8333, 0.5, 0.4613], ["C", 0.0, 0.8333, 0.4613], ["C", 0.0, 0.3333, 0.4613], ["Si", 0.1667, 0.6667, 0.4212], ["Si", 0.3333, 0.0, 0.4212], ["Si", 0.1667, 0.1667, 0.4212], ["Si", 0.3333, 0.5, 0.4212], ["Si", 0.5, 0.8333, 0.4212], ["Si", 0.5, 0.3333, 0.4212], ["Si", 0.6667, 0.6667, 0.4212], ["Si", 0.8333, 0.0, 0.4212], ["Si", 0.6667, 0.1667, 0.4212], ["Si", 0.8333, 0.5, 0.4212], ["Si", 0.0, 0.8333, 0.4212], ["Si", 0.0, 0.3333, 0.4212], ["C", 1.0, 0.5, 0.408], ["C", 0.1667, 0.8333, 0.408], ["C", 0.0, 0.0, 0.408], ["C", 0.1667, 0.3333, 0.408], ["C", 0.3333, 0.6667, 0.408], ["C", 0.3333, 0.1667, 0.408], ["C", 0.5, 0.5, 0.408], ["C", 0.6667, 0.8333, 0.408], ["C", 0.5, 1.0, 0.408], ["C", 0.6667, 0.3333, 0.408], ["C", 0.8333, 0.6667, 0.408], ["C", 0.8333, 0.1667, 0.408], ["Si", 1.0, 0.5, 0.3678], ["Si", 0.1667, 0.8333, 0.3678], ["Si", 0.0, 0.0, 0.3678], ["Si", 0.1667, 0.3333, 0.3678], ["Si", 0.3333, 0.6667, 0.3678], ["Si", 0.3333, 0.1667, 0.3678], ["Si", 0.5, 0.5, 0.3678], ["Si", 0.6667, 0.8333, 0.3678], ["Si", 0.5, 1.0, 0.3678], ["Si", 0.6667, 0.3333, 0.3678], ["Si", 0.8333, 0.6667, 0.3678], ["Si", 0.8333, 0.1667, 0.3678], ["C", 0.1667, 0.6667, 0.3544], ["C", 0.3333, 0.0, 0.3544], ["C", 0.1667, 0.1667, 0.3544], ["C", 0.3333, 0.5, 0.3544], ["C", 0.5, 0.8333, 0.3544], ["C", 0.5, 0.3333, 0.3544], ["C", 0.6667, 0.6667, 0.3544], ["C", 0.8333, 0.0, 0.3544], ["C", 0.6667, 0.1667, 0.3544], ["C", 0.8333, 0.5, 0.3544], ["C", 0.0, 0.8333, 0.3544], ["C", 0.0, 0.3333, 0.3544], ["H", 0.1667, 0.6667, 0.3317], ["H", 0.3333, 0.0, 0.3317], ["H", 0.1667, 0.1667, 0.3317], ["H", 0.3333, 0.5, 0.3317], ["H", 0.5, 0.8333, 0.3317], ["H", 0.5, 0.3333, 0.3317], ["H", 0.6667, 0.6667, 0.3317], ["H", 0.8333, 0.0, 0.3317], ["H", 0.6667, 0.1667, 0.3317], ["H", 0.8333, 0.5, 0.3317], ["H", 0.0, 0.8333, 0.3317], ["H", 0.0, 0.3333, 0.3317], ["Si", 0.0005, 0.5, 0.9991], ["Si", 0.1661, 0.8319, 0.0011], ["Si", 0.0001, 0.9999, 0.0009], ["Si", 0.1643, 0.3332, 0.9985], ["Si", 0.3364, 0.6679, 0.9981], ["Si", 0.328, 0.1622, 0.0011], ["Si", 0.4996, 0.5, 0.0018], ["Si", 0.6666, 0.8312, 0.9987], ["Si", 0.5027, 0.0017, 0.9992], ["Si", 0.6672, 0.3343, 0.0015], ["Si", 0.8285, 0.6616, 0.0015], ["Si", 0.835, 0.1688, 0.9992], ["C", 0.1683, 0.6674, 0.0124], ["C", 0.3342, 0.9989, 0.0132], ["C", 0.1654, 0.1663, 0.0136], ["C", 0.3332, 0.4996, 0.0126], ["C", 0.5018, 0.8356, 0.0125], ["C", 0.4964, 0.3297, 0.0132], ["C", 0.6657, 0.6655, 0.0143], ["C", 0.8337, 0.9994, 0.0123], ["C", 0.6664, 0.1675, 0.0129], ["C", 0.8333, 0.4992, 0.014], ["C", 0.9971, 0.8301, 0.0131], ["C", 0.0005, 0.3343, 0.0135], ["Si", 0.1673, 0.6667, 0.0529], ["Si", 0.3339, 0.9995, 0.0535], ["Si", 0.1661, 0.1671, 0.0535], ["Si", 0.333, 0.5, 0.0529], ["Si", 0.5003, 0.8338, 0.0527], ["Si", 0.4987, 0.3321, 0.0537], ["Si", 0.6663, 0.6668, 0.0538], ["Si", 0.8336, 0.0001, 0.0528], ["Si", 0.6669, 0.1669, 0.0532], ["Si", 0.8337, 0.4995, 0.0537], ["Si", 0.9988, 0.8321, 0.0536], ["Si", 0.0002, 0.3335, 0.053], ["C", 0.1667, 0.5, 0.0667], ["C", 0.3333, 0.8333, 0.0667], ["C", 0.1667, 1.0, 0.0667], ["C", 0.3333, 0.3333, 0.0667], ["C", 0.5, 0.6667, 0.0667], ["C", 0.5, 0.1667, 0.0667], ["C", 0.6667, 0.5, 0.0667], ["C", 0.8333, 0.8333, 0.0667], ["C", 0.6667, 1.0, 0.0667], ["C", 0.8333, 0.3333, 0.0667], ["C", 0.0, 0.6667, 0.0667], ["C", 0.0, 0.1667, 0.0667], ["Si", 0.1667, 0.5, 0.1069], ["Si", 0.3333, 0.8333, 0.1069], ["Si", 0.1667, 1.0, 0.1069], ["Si", 0.3333, 0.3333, 0.1069], ["Si", 0.5, 0.6667, 0.1069], ["Si", 0.5, 0.1667, 0.1069], ["Si", 0.6667, 0.5, 0.1069], ["Si", 0.8333, 0.8333, 0.1069], ["Si", 0.6667, 1.0, 0.1069], ["Si", 0.8333, 0.3333, 0.1069], ["Si", 0.0, 0.6667, 0.1069], ["Si", 0.0, 0.1667, 0.1069], ["C", 0.1667, 0.6667, 0.1202], ["C", 0.3333, 0.0, 0.1202], ["C", 0.1667, 0.1667, 0.1202], ["C", 0.3333, 0.5, 0.1202], ["C", 0.5, 0.8333, 0.1202], ["C", 0.5, 0.3333, 0.1202], ["C", 0.6667, 0.6667, 0.1202], ["C", 0.8333, 0.0, 0.1202], ["C", 0.6667, 0.1667, 0.1202], ["C", 0.8333, 0.5, 0.1202], ["C", 0.0, 0.8333, 0.1202], ["C", 0.0, 0.3333, 0.1202], ["Si", 0.1667, 0.6667, 0.1603], ["Si", 0.3333, 0.0, 0.1603], ["Si", 0.1667, 0.1667, 0.1603], ["Si", 0.3333, 0.5, 0.1603], ["Si", 0.5, 0.8333, 0.1603], ["Si", 0.5, 0.3333, 0.1603], ["Si", 0.6667, 0.6667, 0.1603], ["Si", 0.8333, 0.0, 0.1603], ["Si", 0.6667, 0.1667, 0.1603], ["Si", 0.8333, 0.5, 0.1603], ["Si", 0.0, 0.8333, 0.1603], ["Si", 0.0, 0.3333, 0.1603], ["C", 1.0, 0.5, 0.1735], ["C", 0.1667, 0.8333, 0.1735], ["C", 0.0, 0.0, 0.1735], ["C", 0.1667, 0.3333, 0.1735], ["C", 0.3333, 0.6667, 0.1735], ["C", 0.3333, 0.1667, 0.1735], ["C", 0.5, 0.5, 0.1735], ["C", 0.6667, 0.8333, 0.1735], ["C", 0.5, 1.0, 0.1735], ["C", 0.6667, 0.3333, 0.1735], ["C", 0.8333, 0.6667, 0.1735], ["C", 0.8333, 0.1667, 0.1735], ["Si", 1.0, 0.5, 0.2137], ["Si", 0.1667, 0.8333, 0.2137], ["Si", 0.0, 0.0, 0.2137], ["Si", 0.1667, 0.3333, 0.2137], ["Si", 0.3333, 0.6667, 0.2137], ["Si", 0.3333, 0.1667, 0.2137], ["Si", 0.5, 0.5, 0.2137], ["Si", 0.6667, 0.8333, 0.2137], ["Si", 0.5, 1.0, 0.2137], ["Si", 0.6667, 0.3333, 0.2137], ["Si", 0.8333, 0.6667, 0.2137], ["Si", 0.8333, 0.1667, 0.2137], ["C", 0.1667, 0.6667, 0.2271], ["C", 0.3333, 0.0, 0.2271], ["C", 0.1667, 0.1667, 0.2271], ["C", 0.3333, 0.5, 0.2271], ["C", 0.5, 0.8333, 0.2271], ["C", 0.5, 0.3333, 0.2271], ["C", 0.6667, 0.6667, 0.2271], ["C", 0.8333, 0.0, 0.2271], ["C", 0.6667, 0.1667, 0.2271], ["C", 0.8333, 0.5, 0.2271], ["C", 0.0, 0.8333, 0.2271], ["C", 0.0, 0.3333, 0.2271], ["H", 0.1667, 0.6667, 0.2498], ["H", 0.3333, 0.0, 0.2498], ["H", 0.1667, 0.1667, 0.2498], ["H", 0.3333, 0.5, 0.2498], ["H", 0.5, 0.8333, 0.2498], ["H", 0.5, 0.3333, 0.2498], ["H", 0.6667, 0.6667, 0.2498], ["H", 0.8333, 0.0, 0.2498], ["H", 0.6667, 0.1667, 0.2498], ["H", 0.8333, 0.5, 0.2498], ["H", 0.0, 0.8333, 0.2498], ["H", 0.0, 0.3333, 0.2498], ["P", 0.8457, 0.3461, 0.8276], ["O", 0.8348, 0.6475, 0.6177], ["O", 0.9284, 0.4082, 0.856], ["O", 0.1739, 0.8468, 0.6174], ["O", 0.5076, 0.7272, 0.8709], ["P", 0.3109, 0.1007, 0.7258], ["O", 0.2999, 0.1327, 0.9652], ["O", 0.997, 0.5046, 0.9652], ["O", 0.9776, 0.6663, 0.8573], ["P", 0.1589, 0.5008, 0.6275], ["O", 0.1031, 0.2996, 0.8901], ["O", 0.4678, 0.7165, 0.7701], ["O", 0.4151, 0.6739, 0.8197], ["O", 0.3861, 0.8789, 0.921], ["P", 0.0573, 0.1289, 0.7259], ["O", 0.7255, 0.4504, 0.8685], ["O", 0.2899, 0.0475, 0.6964], ["O", 0.7537, 0.0737, 0.7856], ["O", 0.8979, 0.0039, 0.7347], ["O", 0.4603, 0.9092, 0.7979], ["O", 0.2659, 0.9991, 0.8684], ["O", 0.6686, 0.0145, 0.6607], ["O", 0.5323, 0.3341, 0.6569], ["P", 0.4214, 0.3363, 0.6383], ["O", 0.7207, 0.2985, 0.7544], ["O", 0.8313, 0.1732, 0.9655], ["O", 0.1363, 0.0994, 0.8401], ["O", 0.8737, 0.769, 0.7176], ["P", 0.4917, 0.6785, 0.7401], ["La", 0.0072, 0.7051, 0.7969], ["P", 0.5094, 0.3995, 0.746], ["P", 0.5266, 0.0168, 0.9309], ["O", 0.5065, 0.0204, 0.9641], ["P", 0.9906, 0.0126, 0.8248], ["O", 0.702, 0.2114, 0.8312], ["P", 0.8802, 0.1322, 0.8041], ["O", 0.5259, 0.4983, 0.9659], ["O", 0.8726, 0.055, 0.8346], ["La", 0.7906, 0.4719, 0.653], ["O", 0.2215, 0.6766, 0.7877], ["La", 0.1719, 0.7761, 0.898], ["O", 0.5306, 0.0024, 0.6158], ["La", 0.1183, 0.9658, 0.6512], ["O", 0.1632, 0.8581, 0.9655], ["O", 0.0117, 0.0158, 0.616], ["La", 0.4971, 0.296, 0.8881], ["O", 0.0214, 0.501, 0.6157], ["La", 0.99, 0.3353, 0.9352], ["O", 0.6565, 0.7806, 0.7339], ["P", 0.8876, 0.5222, 0.8724], ["P", 0.2437, 0.4386, 0.889], ["O", 0.9301, 0.8558, 0.8229], ["O", 0.8783, 0.8955, 0.6722], ["O", 0.3767, 0.426, 0.8969], ["O", 0.3811, 0.0597, 0.7482], ["La", 0.5471, 0.1557, 0.7897], ["P", 0.8243, 0.8344, 0.7406], ["O", 0.6623, 0.3602, 0.9659], ["P", 0.8005, 0.4375, 0.7373], ["O", 0.3471, 0.6699, 0.9643], ["O", 0.8487, 0.7988, 0.7694], ["La", 0.5068, 0.7176, 0.9289], ["P", 0.6633, 0.4965, 0.9537], ["O", 0.3957, 0.6737, 0.7171], ["O", 0.6885, 0.33, 0.6145], ["O", 0.4864, 0.3433, 0.7752], ["O", 0.6994, 0.6187, 0.6785], ["O", 0.1614, 0.9843, 0.9217], ["O", 0.8331, 0.424, 0.7071], ["O", 0.5341, 0.1527, 0.9182], ["O", 0.6627, 0.4812, 0.7343], ["O", 0.2844, 0.7426, 0.8553], ["O", 0.0852, 0.1489, 0.6945], ["O", 0.9682, 0.7213, 0.6736], ["O", 0.9515, 0.2968, 0.8117], ["O", 0.0269, 0.9956, 0.9652], ["O", 0.2746, 0.4999, 0.8565], ["O", 0.4077, 0.1908, 0.8332], ["O", 0.9155, 0.5657, 0.7538], ["O", 0.4802, 0.4693, 0.6173], ["O", 0.0935, 0.2715, 0.7388], ["P", 0.1629, 0.9954, 0.953], ["O", 0.8, 0.6327, 0.9656], ["O", 0.3431, 0.1962, 0.6182], ["P", 0.6682, 0.0057, 0.63], ["O", 0.304, 0.3354, 0.657], ["O", 0.9449, 0.5293, 0.902], ["O", 0.158, 0.3279, 0.9646], ["O", 0.6645, 0.8131, 0.9651], ["La", 0.2368, 0.4161, 0.6954], ["P", 0.2669, 0.05, 0.8386], ["O", 0.8051, 0.1386, 0.6154], ["O", 0.1558, 0.3638, 0.6152], ["O", 0.8449, 0.4617, 0.8097], ["P", 0.3757, 0.6721, 0.8532], ["O", 0.1491, 0.498, 0.6592], ["O", 0.2416, 0.5596, 0.9065], ["O", 0.3995, 0.2829, 0.7238], ["O", 0.651, 0.4937, 0.9223], ["O", 0.0064, 0.0997, 0.795], ["O", 0.4559, 0.5146, 0.7422], ["P", 0.8457, 0.7498, 0.6821], ["O", 0.22, 0.946, 0.8139], ["P", 0.3788, 0.7497, 0.7949], ["O", 0.6476, 0.9918, 0.9224], ["O", 0.2981, 0.6351, 0.6162], ["O", 0.6647, 0.8661, 0.6167], ["O", 0.1567, 0.0697, 0.7392]]}, "definitions": "The barrier for holes is the channel's valence edge less the insulator's, and that for electrons is the insulator's conduction edge less the channel's. By our own rule, the glass's valence edge passes over one filled level for every 20 anions, which in oxides usually puts it 0.2 to 0.7 eV under the highest, and with nitrogen can put it further. Its conduction edge passes over up to as many empty levels that are spread over fewer than ten atoms.", "run_times": ["r²SCAN and HSE06 on the channel's crystal (8 atoms): 8 s on 16 vCPUs (Intel Xeon).", "melt, quench and vibrations of the glass with PET-MAD, 6 runs (109 atoms): 2,513 to 5,210 s each on 4 vCPUs (AMD EPYC).", "r²SCAN relaxation of the glass in the DFT code, 6 runs (109 atoms): 321 to 1,168 s each on 16 vCPUs (AMD EPYC, Intel Xeon).", "levels of the glass in the DFT code, once with HSE06 and twice with dielectric-dependent PBE0, 6 runs (109 atoms): 305 to 1,242 s each on 16 vCPUs (AMD EPYC, Intel Xeon).", "melt and quench of the insulator on the channel with PET-MAD, 10 runs (276 atoms): 651 to 3,178 s each on 16 vCPUs (AMD EPYC, Intel Xeon).", "r²SCAN relaxation of the stack in the DFT code, 10 runs (372 atoms): 273 to 530 s each on 16 vCPUs (AMD EPYC, Intel Xeon)."]}